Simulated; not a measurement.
{"formula": "Zn3BeSe4", "space_group": "P-43m", "property": "surface energy and band edges", "of": {"face": "(2 1 1)", "terminations": ["half a plane of Zn2Se2, with Se at 0.98 Å beneath it as cut", "half a plane of Zn2Se2, with ZnBeSe at 1.16 Å beneath it as cut"]}, "method": {"name": "r²SCAN on a slab", "program": "dft"}, "notes": ["The cut leaves half of one plane on each side, and a face that ends in a whole plane can have very different values.", "The cut breaks 8.0 Zn–Se (2.44 Å) and 2.7 Be–Se (2.27 Å) bonds per nm², for the two new faces together.", "The slab's two sides differ, so its energy and stress are their means, and any pair of numbers is in the order of the terminations.", "The slab is bare and stoichiometric. A learned potential (PET-OMat) chose its cut.", "The remaining notes are on the crystal's structure and ground state.", "The gap in r²SCAN is typically 20 to 30% too narrow, by our tests."], "caution": "Some of these results are doubtful; see the notes after them.", "structure": {"cell": {"a": 5.54}, "sites": [["Zn", "3c", 0, 0.5, 0.5], ["Be", "1a", 0, 0, 0], ["Se", "4e", 0.2367, 0.2367, 0.2367]], "relaxed_in": "r²SCAN", "starting_structure": "a calculated one, made by putting other elements into a structure from the Materials Project or the Crystallography Open Database and relaxing it with the learned potential PET-OMat", "slab": {"atoms": 64, "thickness_A": 18.1, "surface_cell": {"a": 7.84, "b": 9.6, "gamma": 90.0}}}, "values": {"mean_surface_energy_J_per_m2": null, "ionisation_energy_eV": null, "electron_affinity_eV": null}, "ground_state": {"method": "r²SCAN", "program": "dft", "energy_above_hull_meV_per_atom": 17, "magnetic_order": "none"}, "notes_on_the_results": {"notes": ["As cut, the slab has an electric field inside, from a polar cut or from charge that passes between its sides, and it wasn't relaxed. Another termination of this face needn't have one. Such a field tilts a slab's levels, and makes its energy depend on its thickness. So its figures are unreliable, and none is given as a value."], "on_the_method": {"known_error": "None applies, since it gives no value."}}, "run_times": {"this_property": ["The learned potential PET-OMat, first guess at the structure, which DFT may not use (8 atoms): 9 s on 4 vCPUs (Intel Xeon).", "The learned potential PET-OMat, screening and relaxations of candidate slabs, 4 runs (at most 128 atoms): from 42 s (1 face) to 3.9 min (9 faces) on 16 vCPUs (AMD EPYC), summing to 6.8 min.", "r²SCAN single point, 9 runs: from 18 s (40 atoms, 12 k-points, cell with vacuum) to 8.6 min (104 atoms, 28 k-points, cell with vacuum) on 16 vCPUs (AMD EPYC), summing to 28 min.", "r²SCAN single point, 5 runs: from 12 s (24 atoms, 9 k-points, cell with vacuum) to 2.9 min (8 atoms, 1,218 k-points) on 4 vCPUs (AMD EPYC), summing to 4.4 min.", "r²SCAN single point, 5 runs: from 6 s (8 atoms, 80 k-points) to 37 s (24 atoms, 16 k-points, cell with vacuum) on 4 vCPUs, summing to 95 s.", "r²SCAN relaxation in a fixed cell, 2 runs (24 atoms, 9 k-points, cell with vacuum, 4 steps): 17 to 36 s each on 4 vCPUs.", "r²SCAN relaxation in a fixed cell, 2 runs (9 k-points, cell with vacuum): 7 s (32 atoms, 2 steps) and 31 s (40 atoms, 4 steps) on 16 vCPUs (AMD EPYC).", "r²SCAN single point with band energies, 2 runs (cell with vacuum): 28 s (32 atoms, 16 k-points, bands at 20 k-points) and 54 s (40 atoms, 12 k-points, bands at 22 k-points) on 16 vCPUs (AMD EPYC).", "r²SCAN single point with band energies (8 atoms, 54 k-points, bands at 1 k-point): 7 s on 4 vCPUs (AMD EPYC).", "HSE06 single point (8 atoms, 54 k-points): 9 s on 16 vCPUs (AMD EPYC).", "HSE06 single point, 2 runs (24 atoms, cell with vacuum): 31 s (9 k-points) and 40 s (6 k-points) on 16 vCPUs (AMD EPYC).", "Together these used 11 vCPU-hours.", "These runs were for 5 cuts of its faces together."]}}